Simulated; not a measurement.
{"formula": "BaHAsO4·H2O", "space_group": "Pbca", "property": "Bader charges", "method": {"name": "r²SCAN, with Bader's analysis of the density", "program": "our DFT code", "known_error": "In our tests on over 100 crystals, our DFT code's and VASP's mean charges of an element differed by 0.01 e in the median, and by about 0.3 e at most, in perchlorates, where our DFT code's match a calculation with all the electrons."}, "notes": ["A Bader charge is not an oxidation state: in a salt it's usually smaller, and in an alloy it also counts how the atoms share the space.", "Our own script averages the atoms' charges, and gives any maximum of the density on a bond between two like atoms of a non-metal or metalloid to those atoms.", "The remaining notes are on the crystal's structure and ground state.", "The gap in r²SCAN is typically 20 to 30% too narrow, by our tests."], "structure": {"cell": {"a": 7.812, "b": 8.729, "c": 14.625}, "sites": [["Ba", "8c", 0.1382, 0.1847, 0.0826], ["H", "8c", 0.0472, 0.6745, 0.6329], ["H", "8c", 0.0951, 0.5992, 0.7277], ["H", "8c", 0.2254, 0.7452, 0.8081], ["As", "8c", 0.1512, 0.0602, 0.3866], ["O", "8c", 0.009, 0.6616, 0.0666], ["O", "8c", 0.0911, 0.6107, 0.8452], ["O", "8c", 0.1197, 0.5964, 0.6617], ["O", "8c", 0.1831, 0.5566, 0.4588], ["O", "8c", 0.2133, 0.161, 0.2872]], "relaxed_in": "r²SCAN", "starting_structure": "a calculated one from the Materials Project"}, "values": {"mean_charges_e": {"Ba": 1.7, "H": 0.63, "As": 2.8, "O": -1.28}, "mean_basin_volumes_Å3": {"Ba": 24.7, "H": 1.6, "As": 8.0, "O": 17.4}}, "ground_state": {"method": "r²SCAN", "program": "our DFT code", "energy_above_hull_meV_per_atom": 0, "magnetic_order": "none"}, "run_times": {"this_property": ["Our DFT code, r²SCAN single point with Bader charges (80 atoms, 48 k-points): 52 s on 16 vCPUs (AMD EPYC)."]}}